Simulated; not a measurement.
{"material": "GaN with Mg on 25% of the cation sites and Nb on 12.5% of the cation sites, stress-free", "series": ["GaN with 2n Mg on cation sites and n Nb on cation sites, in a cell of 48 formula units, stress-free: the number n changes", "GaN with 12 X on cation sites and 6 Nb on cation sites, in a cell of 48 formula units, stress-free: the element X changes", "GaN with 12 Mg on cation sites and 6 X on cation sites, in a cell of 48 formula units, stress-free: the element X changes"], "method": "Plane-wave PAW DFT in our DFT code, with static nuclei, in a neutral periodic cell of 48 formula units, Ga30Mg12Nb6N48. Structures were searched with the learned potential PET-MAD, which also proposed the steps, and relaxed on r²SCAN+rVV10's forces at the k-point (¼, ¼, ¼). Values in r²SCAN, PBEsol and LDA are each relaxed again in that functional, on its own lattice, and HSE06's are single points on the r²SCAN+rVV10 structures. Energies, gaps and charges are taken on four k-points that include Γ, after a search for lower electronic states, which also tries spin in the main method, and in the others if the gap is narrow. A gap is between the last filled and the first empty level there, a defect's included. The smooth cutoff is centred at 570 eV, or 510 eV in HSE06. The cell's size and c/a are free, and it keeps its hexagonal or cubic shape. The cations are in one fixed quasi-random arrangement. Coordinations are Hoppe's effective ones, with their weighted bond lengths. The layered structure is the wurtzite's own cell, relaxed with each column's mean buckling held at zero, so it needn't be a minimum. Rock salt and zinc blende have a quasi-random arrangement of their own. Two cells' levels are lined up by the mean electrostatic potential at their N atoms. There is no vibrational, surface or interface energy.", "known_errors": ["The checks against measurements give mean differences, for r²SCAN+rVV10 unless another method is named. Our marks were set beforehand. A value's is in brackets, and changes between compositions or stresses have to be within 50% of their size, with 80% going the right way.", "The lattice constant a, against AlScN and GaScN films: 0.8% off on 13 values (mark 1%); the changes are 31% off; 9 of 9 go the right way. This met our marks.", "The ratio c/a, against AlScN, AlBN, GaScN and ZnMgO films: 0.9% off on 20 values (mark 1.5%); the changes are 33% off; 12 of 12 go the right way. This met our marks.", "The HSE06 gap, against AlScN, AlBN, AlYN and ZnMgO films: 12% off on 13 values (mark 10%); the changes are 39% off; 7 of 8 go the right way. This missed our marks.", "The dopant's share past which rock salt is lower than wurtzite, against where it first appears in films: 33% off on 4 values (mark 25%). This missed our marks. It's 49% against 35 to 40% in AlScN, 37% against 58% in ZnMgO, and 19% against 30% in AlCrN.", "Other dopants weren't checked, nor the effects of vacancies or strain.", "VASP's r²SCAN+rVV10 differs by 1% on 7 energies (of 339 meV per formula unit on average).", "In undoped crystals, on 33 energies (of 350 meV per formula unit on average), the differences from the RPA are 3% for r²SCAN+rVV10, 5% for r²SCAN, 9% for PBEsol, 6% for LDA and 4% for HSE06.", "A doped cell's stress-free phases are searched twice, the second time harder. So a lower form may remain.", "Another quasi-random arrangement of the dopants changed 36 energies between phases by 5% on average, and 27 meV per formula unit at most."], "energy_over_the_wurtzite_phase_meV_per_formula_unit": {"layered hexagonal (held flat)": {"r²SCAN+rVV10": 206.3, "r²SCAN": 218.0, "PBEsol": 190.5, "LDA": 189.5, "HSE06": 215.5, "methods_agree_on_the_sign": "yes"}, "rock salt": {"r²SCAN+rVV10": 386.8, "r²SCAN": 439.8, "PBEsol": 356.7, "LDA": 349.3, "HSE06": 441.6, "methods_agree_on_the_sign": "yes"}, "zinc blende": {"r²SCAN+rVV10": 59.6, "r²SCAN": 59.5, "PBEsol": 54.0, "LDA": 55.6, "HSE06": 64.8, "methods_agree_on_the_sign": "yes"}}, "lowest_of_these": {"r²SCAN+rVV10": "wurtzite", "r²SCAN": "wurtzite", "PBEsol": "wurtzite", "LDA": "wurtzite", "HSE06": "wurtzite"}, "changes": {"from": "GaN, stress-free", "the layered hexagonal (held flat) phase's energy over the wurtzite phase's, in meV per formula unit": {"r²SCAN+rVV10": -283.9, "r²SCAN": -277.4, "PBEsol": -277.6, "LDA": -297.5, "HSE06": -274.2, "methods_agree_on_the_sign": "yes"}, "the rock salt phase's energy over the wurtzite phase's, in meV per formula unit": {"r²SCAN+rVV10": -504.5, "r²SCAN": -507.3, "PBEsol": -503.8, "LDA": -531.3, "HSE06": -513.5, "methods_agree_on_the_sign": "yes"}, "the zinc blende phase's energy over the wurtzite phase's, in meV per formula unit": {"r²SCAN+rVV10": 45.9, "r²SCAN": 45.5, "PBEsol": 42.4, "LDA": 44.8, "HSE06": 45.9, "methods_agree_on_the_sign": "yes"}, "the wurtzite phase's gap, in eV": {"r²SCAN+rVV10": -0.81, "r²SCAN": -0.79, "PBEsol": -0.61, "LDA": -0.9, "HSE06": -0.88, "methods_agree_on_the_sign": "yes"}, "the wurtzite phase's last filled and first empty levels, in eV": {"HSE06": [0.32, -0.57]}}, "phases": {"wurtzite": {"search": "PET-MAD relaxed 51 starts, of which 51 kept this phase, and r²SCAN+rVV10 refined 2.", "r²SCAN+rVV10": {"a_A": 3.26, "c_A": 5.215, "c_over_a": 1.6, "mean_u": 0.3811, "least_and_most_buckling_of_a_column_A": [0.51, 0.72], "volume_per_cation_site_A3": 24.01, "by_element": {"Ga": {"coordination": 3.9, "bond_A": 1.951, "bader_charge_e": 1.64}, "Nb": {"coordination": 3.9, "bond_A": 1.951, "bader_charge_e": 2.36}, "Mg": {"coordination": 3.9, "bond_A": 2.048, "bader_charge_e": 1.7}, "N": {"coordination": 3.9, "bond_A": 1.974, "bader_charge_e": -1.75}}}, "r²SCAN": {"a_A": 3.267, "c_A": 5.229}, "PBEsol": {"a_A": 3.265, "c_A": 5.224}, "LDA": {"a_A": 3.235, "c_A": 5.174}, "gap_eV": {"r²SCAN+rVV10": 1.56, "r²SCAN": 1.57, "PBEsol": 1.28, "LDA": 1.23, "HSE06": 2.38}}, "layered hexagonal (held flat)": {"r²SCAN+rVV10": {"a_A": 3.416, "c_A": 4.519, "c_over_a": 1.323, "mean_u": 0.5, "least_and_most_buckling_of_a_column_A": [0.0, 0.0], "volume_per_cation_site_A3": 22.83, "by_element": {"Ga": {"coordination": 4.0, "bond_A": 1.987, "bader_charge_e": 1.69}, "Nb": {"coordination": 4.2, "bond_A": 1.998, "bader_charge_e": 2.39}, "Mg": {"coordination": 4.5, "bond_A": 2.097, "bader_charge_e": 1.71}, "N": {"coordination": 4.1, "bond_A": 2.013, "bader_charge_e": -1.78}}}, "r²SCAN": {"a_A": 3.419, "c_A": 4.542}, "PBEsol": {"a_A": 3.423, "c_A": 4.521}, "LDA": {"a_A": 3.393, "c_A": 4.478}, "gap_eV": {"r²SCAN+rVV10": 1.28, "r²SCAN": 1.29, "PBEsol": 1.04, "LDA": 1.0, "HSE06": 1.96}, "last_filled_and_first_empty_levels'_shifts_from_the_wurtzite_phase_eV": {"HSE06": [-0.02, -0.43]}}, "rock salt": {"search": "PET-MAD relaxed 51 starts, of which 51 kept this phase, and r²SCAN+rVV10 refined 2.", "r²SCAN+rVV10": {"a_A": 4.28, "volume_per_cation_site_A3": 19.6, "by_element": {"Ga": {"coordination": 5.7, "bond_A": 2.11, "bader_charge_e": 1.72}, "Nb": {"coordination": 5.4, "bond_A": 2.078, "bader_charge_e": 2.47}, "Mg": {"coordination": 5.9, "bond_A": 2.189, "bader_charge_e": 1.72}, "N": {"coordination": 5.7, "bond_A": 2.126, "bader_charge_e": -1.81}}}, "r²SCAN": {"a_A": 4.29}, "PBEsol": {"a_A": 4.287}, "LDA": {"a_A": 4.247}, "gap_eV": {"r²SCAN+rVV10": 1.88, "r²SCAN": 1.92, "PBEsol": 1.59, "LDA": 1.54, "HSE06": 2.56}, "last_filled_and_first_empty_levels'_shifts_from_the_wurtzite_phase_eV": {"HSE06": [-0.29, -0.11]}}, "zinc blende": {"search": "PET-MAD relaxed 51 starts, of which 51 kept this phase, and r²SCAN+rVV10 refined 2.", "r²SCAN+rVV10": {"a_A": 4.586, "volume_per_cation_site_A3": 24.11, "by_element": {"Ga": {"coordination": 3.8, "bond_A": 1.949, "bader_charge_e": 1.62}, "Nb": {"coordination": 3.9, "bond_A": 1.944, "bader_charge_e": 2.33}, "Mg": {"coordination": 3.9, "bond_A": 2.06, "bader_charge_e": 1.69}, "N": {"coordination": 3.8, "bond_A": 1.973, "bader_charge_e": -1.73}}}, "r²SCAN": {"a_A": 4.596}, "PBEsol": {"a_A": 4.593}, "LDA": {"a_A": 4.551}, "gap_eV": {"r²SCAN+rVV10": 1.43, "r²SCAN": 1.45, "PBEsol": 1.15, "LDA": 1.1, "HSE06": 2.18}, "last_filled_and_first_empty_levels'_shifts_from_the_wurtzite_phase_eV": {"HSE06": [0.0, -0.19]}}}, "r²SCAN+rVV10_structure_of_the_wurtzite_phase": {"cell_A": [[9.781, 0.0, 0.0], [0.0, 11.294, 0.0], [0.0, 0.0, 10.431]], "fractional_positions": {"Ga": "0.9970 0.9999 0.9887; 0.1660 0.2509 0.9933; 0.9923 0.0012 0.5046; 0.1674 0.2567 0.4986; 0.9934 0.1677 0.7533; 0.1589 0.4202 0.7572; 0.9968 0.6599 0.2469; 0.1697 0.9229 0.2468; 0.9974 0.4887 0.5020; 0.9859 0.6605 0.7563; 0.1616 0.9259 0.7604; 0.3383 0.1668 0.2577; 0.5050 0.4097 0.2562; 0.5036 0.2505 0.4958; 0.3373 0.4922 0.9960; 0.5088 0.7524 0.9878; 0.5034 0.9285 0.2595; 0.5058 0.9170 0.7569; 0.8262 0.2498 0.9904; 0.6627 0.1628 0.2530; 0.6648 0.0003 0.5018; 0.8282 0.2525 0.5033; 0.6716 0.1630 0.7551; 0.8310 0.4162 0.7537; 0.6643 0.4969 0.9925; 0.8277 0.9195 0.2539; 0.6738 0.4930 0.5047; 0.8306 0.7538 0.5034; 0.6734 0.6622 0.7568; 0.8327 0.9181 0.7556", "Nb": "0.9995 0.1650 0.2451; 0.1621 0.7522 0.4919; 0.3326 0.1666 0.7445; 0.3329 0.6667 0.2424; 0.3319 0.6679 0.7561; 0.6729 0.6654 0.2445", "Mg": "0.1625 0.4174 0.2498; 0.9986 0.5013 0.0000; 0.1575 0.7552 0.9961; 0.3358 0.9993 0.0007; 0.5043 0.2523 0.0003; 0.3376 0.0021 0.4951; 0.5062 0.4169 0.7532; 0.3334 0.4912 0.4998; 0.5097 0.7515 0.5014; 0.6688 0.0005 0.9982; 0.8370 0.4164 0.2478; 0.8412 0.7525 0.9914", "N": "0.9986 0.9971 0.1905; 0.1671 0.2385 0.1846; 0.9989 0.1650 0.4358; 0.1588 0.4143 0.4449; 0.9995 0.0037 0.6882; 0.1610 0.2519 0.6904; 0.9995 0.1704 0.9408; 0.1740 0.4123 0.9410; 0.0000 0.5074 0.1931; 0.1659 0.7531 0.2036; 0.9968 0.6673 0.4446; 0.1533 0.9149 0.4382; 0.9977 0.4985 0.6898; 0.1666 0.7570 0.6809; 0.0038 0.6645 0.9295; 0.1612 0.9247 0.9398; 0.3346 0.0017 0.2023; 0.5005 0.2481 0.1993; 0.3311 0.1770 0.4444; 0.5113 0.4150 0.4417; 0.3335 0.9977 0.6966; 0.5017 0.2411 0.6862; 0.3281 0.1712 0.9250; 0.5000 0.4225 0.9464; 0.3429 0.5044 0.1924; 0.5011 0.7533 0.1905; 0.3290 0.6698 0.4307; 0.5088 0.9178 0.4405; 0.3236 0.5096 0.6988; 0.4998 0.7439 0.6991; 0.3379 0.6641 0.9430; 0.5005 0.9096 0.9372; 0.6676 0.0003 0.1971; 0.8341 0.2385 0.1863; 0.6698 0.1658 0.4418; 0.8337 0.4125 0.4447; 0.6675 0.9981 0.6888; 0.8336 0.2491 0.6890; 0.6703 0.1686 0.9344; 0.8259 0.4127 0.9391; 0.6600 0.5047 0.1893; 0.8362 0.7537 0.1984; 0.6785 0.6597 0.4302; 0.8338 0.9171 0.4418; 0.6758 0.5050 0.6881; 0.8304 0.7525 0.6877; 0.6658 0.6626 0.9434; 0.8395 0.9218 0.9353"}}, "run_times": ["one phase's search with PET-MAD, and its r²SCAN+rVV10 relaxations in our DFT code, 6 runs (96 atoms): 152 to 317 s each on 8 vCPUs (AMD EPYC).", "one route's r²SCAN+rVV10 relaxations and elastic bands in our DFT code, with starts and steps from PET-MAD (96 atoms): 607 s on 8 vCPUs (AMD EPYC).", "r²SCAN+rVV10 single points in our DFT code, with a search for lower electronic states and Bader charges (96 atoms): 1,150 s on 8 vCPUs (Intel Xeon).", "the phases, bands and saddle relaxed again in r²SCAN, in our DFT code, with steps from PET-MAD (96 atoms): 1,404 s on 8 vCPUs (Intel Xeon).", "r²SCAN single points in our DFT code, with a search for lower electronic states (96 atoms): 1,174 s on 8 vCPUs (Intel Xeon).", "the phases, bands and saddle relaxed again in PBEsol, in our DFT code, with steps from PET-MAD (96 atoms): 1,446 s on 8 vCPUs (Intel Xeon).", "PBEsol single points in our DFT code, with a search for lower electronic states (96 atoms): 148 s on 8 vCPUs (Intel Xeon).", "the phases, bands and saddle relaxed again in LDA, in our DFT code, with steps from PET-MAD (96 atoms): 419 s on 8 vCPUs (AMD EPYC).", "LDA single points in our DFT code, with a search for lower electronic states (96 atoms): 80 s on 8 vCPUs (AMD EPYC).", "HSE06 single points in our DFT code, with a search for lower electronic states (96 atoms): 4,329 s on 16 vCPUs (AMD EPYC)."]}